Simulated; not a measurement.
{"formula": "Tl3PaGe2Te6", "space_group": "C2/m", "property": "refractive index and optical absorption", "method": {"name": "r²SCAN+rVV10 by independent particles, moved to HSE06's gap, without excitons, local fields, phonons or spin–orbit coupling", "program": "dft", "known_error": "In our tests on 54 crystals with direct gaps over 1.2 eV, it missed the refractive index measured below the gap by 3% on average, while Abbe numbers were about a quarter too high, and absorption near the edge was often only half the measured."}, "notes": ["The onsets share the error of HSE06's gap. In our three tests on gaps that end in an empty f level, HSE06 without spin–orbit coupling lay 0 to 1.1 eV above the measured optical gap.", "Coordinates of k are in the reciprocal axes of the conventional cell.", "The remaining notes are on the crystal's structure and ground state.", "Few compounds of Pa have been made, so a missing competing phase is likelier than usual.", "Without spin–orbit coupling, a narrow gap in r²SCAN+rVV10 of a compound of Sb, Te, Hg or Tl can be too wide as well as too narrow.", "With spin–orbit coupling a gap in r²SCAN+rVV10 is usually too narrow, so it needn't be nearer the real one than the gap without."], "caution": "Some of these results are doubtful; see the notes after them.", "values": {"refractive_index_at_long_wavelengths": 3.76, "electronic_permittivity": 14.1, "refractive_index_at_589_nm": 5.25, "refractive_index_at_589_nm_by_polarisation": {"at 8° from c": 4.74, "nearly perpendicular to the bc plane": 5.49, "along b": 5.48}, "birefringence_at_long_wavelengths": 0.114, "birefringence_at_589_nm": 0.745, "abbe_number": null, "onset_of_direct_absorption_at_1_per_μm_eV": 1.81, "onset_above_band_gap_eV": 0.65, "onset_of_direct_absorption_at_10_per_μm_eV": 1.99, "direct_absorption_at_589_nm_per_μm": 20, "efficiency_of_an_ideal_solar_cell_0.5_μm_thick_by_direct_absorption_percent": 16.0}, "structure": {"cell": {"a": 7.575, "b": 13.115, "c": 8.267, "beta": 107.74}, "sites": [["Tl", "2a", 0, 0, 0], ["Tl", "4g", 0, 0.3343, 0], ["Pa", "2d", 0, 0.5, 0.5], ["Ge", "4h", 0, 0.1674, 0.5], ["Te", "4i", 0.2368, 0, 0.708], ["Te", "8j", 0.2351, 0.3335, 0.7065]], "relaxed_in": "r²SCAN+rVV10", "starting_structure": "a calculated one from the Alexandria database"}, "ground_state": {"method": "r²SCAN+rVV10", "program": "dft", "energy_above_hull_meV_per_atom": 12, "magnetic_order": "none"}, "notes_on_the_results": {"notes": ["Every transition is moved up by 0.54 eV, which makes the least direct gap 1.41 eV, as in HSE06. The band gap in HSE06 is 1.16 eV, and without phonons nothing is absorbed between the two.", "The transition across r²SCAN+rVV10's least direct gap, at the zone-boundary point k = (0, 0, 0.5), is forbidden or nearly so: its Kane energy 2|p|²/m is under 0.01 eV. The first transition at that point whose mean Kane energy is 1 eV or more lies 1.18 eV higher.", "Direct absorption that is under 1 per μm, but can still matter in a thick piece, begins at the least direct gap of 1.41 eV.", "The polarisations' onsets lie close together: their spread, from where one reaches 1 per μm to where all do, is 0.06 eV.", "Up to 8 eV, the mean ε₂, smoothed by 0.1 eV, has a peak of 29 at 3.1 eV.", "Light of 589 nm lies above the direct gap, so the index there is the real part of a complex one, which we haven't tested and which can change fast with the wavelength. The mean index doesn't rise from 656 nm to 486, where it is 5.01 and 4.83, so it has no Abbe number.", "Sunlight (AM1.5G) offers 41.9 mA/cm² above the band gap of 1.16 eV, of which a film 500 nm thick on a mirror, with no reflection at its front, absorbs 20.5 by direct transitions. With only the radiative loss of a perfect absorber with that gap, a film's efficiency would be 16.0%.", "If p, d or f levels of Tl, Pa and Te form a band edge, spin–orbit coupling mixes them, which can brighten a weak or forbidden transition, though not one that parity forbids. r²SCAN+rVV10 misplaces the f levels of Pa, so the transitions from or to them are unreliable.", "Spin–orbit coupling, which is left out, narrows the least direct gap by 0.13 eV, and may move the onsets by as much."]}, "run_times": {"this_property": ["HSE06 single point with band energies (12 atoms, 36 k-points, bands at 7 k-points): 3.1 min on 16 vCPUs (AMD EPYC).", "HSE06 single point (12 atoms, 36 k-points): 3.1 min on 16 vCPUs (Intel Xeon).", "r²SCAN+rVV10 single point with independent-particle optics (12 atoms, 100 k-points, 168 bands, k·p interpolation between the k-points): 80 s on 16 vCPUs (Intel Xeon).", "r²SCAN+rVV10 single point with independent-particle optics (12 atoms, 100 k-points, 1 k-point for the optics, 32 empty bands): 41 s on 16 vCPUs (Intel Xeon).", "Together these used 2.2 vCPU-hours."]}}